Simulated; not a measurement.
{"formula": "BaSrMgTeO6", "space_group": "F-43m", "property": "effective masses", "method": {"name": "r²SCAN without spin–orbit coupling or phonons, as the bare bands' conductivity masses, averaged over each edge's carriers at 300 K", "program": "The DFT code and BoltzTraP2 26.3.1", "known_error": "In our tests against HSE06 with spin–orbit coupling, r²SCAN's mean masses were 8% off for the electrons of 12 semiconductors and 13% off for the holes of nine, which were mostly too light."}, "notes": ["The distance to the next band is the least at one k-point, among the states within 0.1 eV of the edge.", "The remaining notes are on the crystal's structure and ground state.", "The gap in r²SCAN is typically 20 to 30% too narrow, by our tests."], "structure": {"cell": {"a": 8.035}, "sites": [["Ba", "4a", 0, 0, 0], ["Sr", "4b", 0.5, 0.5, 0.5], ["Mg", "4c", 0.25, 0.25, 0.25], ["Te", "4d", 0.75, 0.75, 0.75], ["O", "24g", 0.5102, 0.25, 0.25]], "relaxed_in": "r²SCAN", "starting_structure": "a calculated one from the Materials Project"}, "values": {"electron_mass_mₑ": 0.39, "electron_density_of_states_mass_mₑ": 0.39, "effective_density_of_conduction_states_at_300_K_per_cm3": 6e+18, "conduction_bottom_at": "Γ", "distance_to_the_next_conduction_band_eV": 2.73, "hole_mass_mₑ": 2.0, "hole_density_of_states_mass_mₑ": 6.2, "effective_density_of_valence_states_at_300_K_per_cm3": 3.9e+20, "valence_top_at": "Γ", "distance_to_the_next_valence_band_eV": 0.0}, "ground_state": {"method": "r²SCAN", "program": "dft", "energy_above_hull_meV_per_atom": 11, "magnetic_order": "none"}, "notes_on_the_results": {"notes": ["Three bands meet at the valence top."]}, "run_times": {"this_property": ["r²SCAN single point with band energies, 4 runs (10 atoms, 4×4×4 k-mesh): from 7 s (bands at 11 k-points) to 36 s (bands at 148 k-points) on 4 vCPUs (AMD EPYC), summing to 84 s.", "r²SCAN single point with band energies, 2 runs (10 atoms, 4×4×4 k-mesh, bands at 320 k-points): 13 to 21 s each on 16 vCPUs (AMD EPYC).", "BoltzTraP2, band interpolation and Boltzmann transport (10 atoms, 4 bands, 278 irreducible k-points): 10 s on 4 vCPUs (Intel Xeon).", "Together these used 15 vCPU-minutes."]}}